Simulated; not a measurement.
{"formula": "Li2NiMn2O6", "space_group": "Cmce", "property": "dielectric response", "method": {"name": "r²SCAN+U (U = 2.4 eV on Ni and 1.7 eV on Mn) finite displacements for the vibrations and the Born charges, by forces and Berry phases, and HSE06 perturbation theory for the electronic permittivity, at 0 K, in its magnetic order", "program": "dft", "known_error": "In our tests of this method on magnetic insulators in which HSE06 gave a value, most of them with a U, the electronic permittivity was typically 5% from the measured one (12 crystals, whose mean errors reached 10%), and the static one typically 7% (15, many measured at room temperature, whose mean errors reached 21%)."}, "notes": ["Perturbation theory here doesn't take r²SCAN with spin, so the electronic permittivity is HSE06's, on the same structure.", "The indices and the reflectance, at normal incidence, hold well below the gap and above the vibrations, and the polarisability is by Clausius and Mossotti's relation. A single permittivity is a mean over directions, and the single index and the reflectance follow from the mean electronic permittivity. The principal indices are listed lowest first, and the birefringence is their spread.", "Tensors have x along a and y in the plane of a and b, and a Born tensor is that of the atom at its site's listed position, with a row for each direction of the field. An element's sites are numbered in the structure's order.", "The listed frequencies are harmonic, at Γ and transverse, with each degenerate set given once, and a negative one is imaginary. Stability away from Γ wasn't calculated.", "The remaining notes are on the crystal's structure and ground state.", "In our tests on oxides, the gap in r²SCAN with a U missed measured ones by 0.5 eV on average, and was about as often too wide as too narrow.", "r²SCAN+U can choose the wrong magnetic order, or give one to a crystal that really has none."], "caution": "The crystal's structure or ground state is in some doubt; see the notes after the results.", "values": {"static_permittivity": null, "electronic_permittivity": 4.82, "ionic_permittivity": null, "refractive_index": 2.19, "principal_refractive_indices": [1.749, 2.353, 2.42], "birefringence": 0.671, "reflectance_below_the_gap": 0.14, "electronic_polarisability_Å3_per_formula_unit": 14.5, "static_permittivity_tensor": null, "electronic_permittivity_tensor": [[5.86, 0, 0], [0, 5.54, 0], [0, 0, 3.06]], "born_charges_e": [{"site": "Li", "mean": 1.22, "tensor": [[0.86, 0, 0.03], [0, 1.06, 0], [-0.02, 0, 1.73]]}, {"site": "Ni", "mean": 1.93, "tensor": [[2.53, 0, 0], [0, 2.5, -0.06], [0, -0.02, 0.76]]}, {"site": "Mn", "mean": 3.78, "tensor": [[5.13, 0, 0], [0, 4.76, 0], [0, 0.01, 1.45]]}, {"site": "O1", "mean": -1.91, "tensor": [[-3.1, 0, 0], [0, -1.69, -0.32], [0, -0.18, -0.93]]}, {"site": "O2", "mean": -2.02, "tensor": [[-2.08, 0.65, -0.2], [0.53, -2.69, -0.21], [-0.04, -0.11, -1.31]]}], "infrared_active_frequencies_cm-1": [-144, 80, 120, 128, 188, 193, 253, 279, 293, 302, 380, 396, 424, 428, 442, 453, 481, 484, 493, 499, 511, 518, 523, 615, 635, 679], "permittivity_that_each_adds": null, "other_optical_frequencies_cm-1": [-120, 46, 64, 253, 269, 275, 277, 352, 359, 366, 370, 398, 402, 411, 413, 435, 460, 469, 474, 482, 486, 486, 491, 503, 508, 508, 513, 522, 535, 550, 559, 573, 580, 601, 618, 620, 678], "highest_polar_longitudinal_frequency_cm-1": 710}, "structure": {"cell": {"a": 8.635, "b": 4.976, "c": 10.087}, "sites": [["Li", "8e", 0.25, 0.0802, 0.25], ["Ni", "4a", 0, 0, 0], ["Mn", "8d", 0.3372, 0, 0], ["O", "8f", 0, 0.1483, 0.5992], ["O", "16g", 0.1812, 0.1778, 0.8951]], "relaxed_in": "r²SCAN+U (U = 2.4 eV on Ni and 1.7 eV on Mn)", "starting_structure": "a measured one from the Crystallography Open Database"}, "ground_state": {"method": "r²SCAN+U", "program": "dft", "energy_above_hull_meV_per_atom": 85, "magnetic_order": "antiferromagnetic", "kind_of_order_is_decided_in_this_method": false}, "notes_on_the_results": {"notes": ["The static permittivity is too unsure to count as a result. A vibration at Γ is imaginary, at 144i cm⁻¹, so in r²SCAN+U the crystal would distort, unless zero-point motion or heat holds it. The ions' response holds only at a minimum. Moving the atoms along the vibration at 144i cm⁻¹ would lower the space group to Cmc2_1. From the electrons and the real vibrations alone, the static permittivity would be 18.5 along a, 13.5 along b and 6.20 along c, with a mean of 12.8. That leaves out a polar vibration that came out imaginary or at zero, so a real crystal's value may be far higher for a field along that vibration's dipole.", "The lowest optical vibration's kinetic energy is 84% Li, and the highest one's 64% O and 35% Mn.", "The structure's symmetry forbids piezoelectricity.", "For comparison, the crystal was relaxed again and calculated wholly in PBEsol, with a U of 3.9 eV on Mn and 6.2 eV on Ni. Its volume there is 0.4% larger. Its gap on the k-mesh is then 1.93 eV. That gives a mean electronic permittivity of 5.41 and no firm static one, with the lowest vibration at 140i cm⁻¹. That relaxation, and any run in PBEsol with phonons or Berry phases, count in this record's times, but not in its values.", "The remaining notes are on the crystal's structure and ground state.", "The magnetic order is undecided, since the lowest states are too close to rank with confidence.", "The gap depends on the order: in r²SCAN+U and on the same k-points, another state, with a net moment of 4.0 μB per formula unit, has a gap that is 0.07 eV narrower."]}, "run_times": {"this_property": ["r²SCAN+U finite-difference Γ-point phonons with their ground state (22 atoms, 80 k-points, spin-polarised): 12 min on 16 vCPUs (Intel Xeon).", "r²SCAN+U single point with Berry-phase polarisation, 19 runs (22 atoms, 108 k-points, spin-polarised): 9 to 46 s each on 16 vCPUs (Intel Xeon), summing to 9.1 min.", "HSE06 single point (22 atoms, 24 k-points, spin-polarised): 25 s on 16 vCPUs (Intel Xeon).", "HSE06 DFPT permittivity and Born charges with their ground state (22 atoms, 24 k-points, further k-points of its own for the field's response, spin-polarised): 7.1 min on 32 vCPUs (Intel Xeon).", "PBEsol+U single point (22 atoms, 48 k-points, spin-polarised): 18 s on 4 vCPUs (AMD EPYC).", "PBEsol+U single point (22 atoms, 192 k-points, spin-polarised): 14 s on 16 vCPUs (AMD EPYC).", "PBEsol+U relaxation (22 atoms, 48 k-points, spin-polarised, 5 steps): 12 s on 16 vCPUs (AMD EPYC).", "PBEsol+U single point with band energies, 2 runs (22 atoms, 192 k-points, spin-polarised): 18 s (bands at 46 k-points) and 23 s (bands at 76 k-points) on 16 vCPUs (AMD EPYC).", "PBEsol+U DFPT Γ-point phonons, permittivity and Born charges with their ground state (22 atoms, 80 k-points, further k-points of its own for the field's response, spin-polarised): 2.3 min on 16 vCPUs (AMD EPYC).", "Together these used 10 vCPU-hours."]}}